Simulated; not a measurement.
{"formula": "La3Cu3Al", "space_group": "Cmcm", "property": "orbital make-up of the electronic states", "method": {"name": "r²SCAN, with Löwdin's projections of the states", "program": "our DFT code", "known_error": "In our tests on 61 crystals, our DFT code and VASP agreed within 0.05 eV on a centre and 1 point on a share nine times in ten, but another choice of orbitals often changes a share by 10 to 60% of itself, and typically moves a centre by 0.1 eV, or by 0.3 for an early metal's d and 0.7 for a metal's p."}, "notes": ["Our DFT code projects the states on free atoms' orbitals, made orthogonal by Löwdin's method, and our own script averages over energy, so counts and shares are approximate.", "A shell's centre is the mean energy of the middle 80% of its filled states, over all its element's atoms, and its marks are the means around their 10% and 90% points. Its count includes its share of the bonds, so a formally empty shell has one too.", "Energies are from the Fermi level, and states are counted down to −12 eV, or −17 for La 5d and Al 3p. A shell may have gaps between its marks, so its centre is a mean and needn't be a level. Weight in a distant band can pull a mark far out, and the centre too.", "Densities of states are of both spins, and are converged to about 5%, except beside narrow peaks and in dips. Those at the Fermi level are averaged over about 0.1 eV, so beside a steep edge they take in its tail.", "The rest of the states lies in shells that aren't named, such as most elements' outer s, or in no orbital, as between the atoms. Most metals' empty p shells aren't projected on, so their neighbours' counts and shares take in part of that weight.", "The d shell of La is wide enough to take in part of the neighbours' states, so its weight in the filled states and at the Fermi level can be too high.", "The f shell of La is empty in the free atom, so its count is mixed in from other states, and its weight in the filled states and at the Fermi level depends much on the projection."], "structure": {"cell": {"a": 4.347, "b": 10.684, "c": 13.91}, "sites": [["La", "4c", 0, 0.0039, 0.25], ["La", "8f", 0, 0.2878, 0.1022], ["Cu", "4c", 0, 0.6982, 0.25], ["Cu", "8f", 0, 0.43, 0.5877], ["Al", "4a", 0, 0, 0]], "relaxed_in": "r²SCAN", "starting_structure": "a calculated one from the Alexandria database"}, "values": {"filled_shells": {"La 5d": {"electrons_per_atom": 2.3, "centre_eV": -1.77, "lower_mark_eV": -4.4, "upper_mark_eV": -0.2}, "La 4f": {"electrons_per_atom": 0.2, "centre_eV": -1.47, "lower_mark_eV": -3.7, "upper_mark_eV": -0.1}, "Cu 3d": {"electrons_per_atom": 9.7, "centre_eV": -3.26, "lower_mark_eV": -3.7, "upper_mark_eV": -2.6}, "Al 3p": {"electrons_per_atom": 2.5, "centre_eV": -1.85, "lower_mark_eV": -4.4, "upper_mark_eV": -0.3}}, "states_at_the_fermi_level_per_eV_per_atom": 0.83, "mean_states_per_eV_per_atom_in_ranges_from_the_fermi_level": {"−1.5 to 0 eV": 0.69, "−0.3 to 0 eV": 0.85, "0 to 0.3 eV": 0.73, "0 to 1.5 eV": 0.98}, "shares_at_the_fermi_level_percent": {"La 5d": 61, "Al 3p": 12, "La 4f": 6, "Cu 3d": 5, "the rest": 16}, "states_at_the_fermi_level_per_eV_per_atom_of_its_element": {"La 5d": 1.18, "La 4f": 0.12, "Cu 3d": 0.097, "Al 3p": 0.71}}, "ground_state": {"method": "r²SCAN", "program": "our DFT code", "energy_above_hull_meV_per_atom": 2, "magnetic_order": "none"}, "notes_on_the_results": {"notes": ["Within 1.5 eV of the Fermi level the density of states, per eV and atom and averaged over about 0.1 eV, is highest (1.28) at +0.75 eV. Within 1.5 eV of the Fermi level it is lowest (0.42) at the lower end of that range."]}, "run_times": {"this_property": ["Our DFT code, r²SCAN single point with density of states (14 atoms, 243 k-points, 1,280-point k-mesh for the density of states): 61 s on 16 vCPUs (AMD EPYC)."]}}